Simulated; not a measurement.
{"formula": "Cs2CdThO4", "space_group": "P2/m", "property": "effective masses", "method": {"name": "r²SCAN without spin–orbit coupling or phonons, as the bare bands' conductivity masses, averaged over each edge's carriers at 300 K", "program": "The DFT code and BoltzTraP2 26.3.1", "known_error": "We have no test on the bands of thorium, whose masses depend strongly on the functional."}, "notes": ["A carrier's mass is the harmonic mean over directions.", "The distance to the next band is the least at one k-point, among the states within 0.1 eV of the edge.", "In reality an actinide's 5f bands are much changed by spin–orbit coupling and by correlation, which are left out, so the figures for any edge that is made of them are only a rough guide.", "Coordinates of k are in the reciprocal axes of the conventional cell.", "The remaining notes are on the crystal's structure and ground state.", "The gap in r²SCAN is typically 20 to 30% too narrow, by our tests.", "With spin–orbit coupling a gap in r²SCAN is usually too narrow, so it needn't be nearer the real one than the gap without."], "caution": "Some of these results are doubtful; see the notes after them.", "values": {"electron_mass_mₑ": 0.38, "electron_masses_by_direction_mₑ": {"along b": 0.34, "at 12° from the normal to the bc plane": 0.38, "at 12° from c": 0.42}, "electron_density_of_states_mass_mₑ": 0.37, "effective_density_of_conduction_states_at_300_K_per_cm3": 5.7e+18, "conduction_bottom_at": "Γ", "distance_to_the_next_conduction_band_eV": 0.18, "hole_mass_mₑ": 1.9, "hole_masses_by_direction_mₑ": {"at 3° from the normal to the bc plane": 1.3, "along b": 1.7, "at 3° from c": 4.9}, "hole_density_of_states_mass_mₑ": 3.1, "effective_density_of_valence_states_at_300_K_per_cm3": 1.4e+20, "valence_top_at": "zone-boundary point k = (0, 0.5, 0.5)", "distance_to_the_next_valence_band_eV": 0.0}, "structure": {"cell": {"a": 6.214, "b": 3.66, "c": 7.248, "beta": 108.41}, "sites": [["Cs", "1a", 0, 0, 0], ["Cs", "1e", 0.5, 0.5, 0], ["Cd", "1f", 0, 0.5, 0.5], ["Th", "1g", 0.5, 0, 0.5], ["O", "2m", 0.2327, 0, 0.6639], ["O", "2n", 0.2994, 0.5, 0.3207]], "relaxed_in": "r²SCAN", "starting_structure": "a calculated one from the Alexandria database"}, "ground_state": {"method": "r²SCAN", "program": "dft", "energy_above_hull_meV_per_atom": 70, "magnetic_order": "none"}, "notes_on_the_results": {"notes": ["HSE06 puts the valence top at zone-boundary point k = (0.5, 0, 0), so the holes' masses may differ from these."]}, "run_times": {"this_property": ["r²SCAN single point with band energies (8 atoms, 60 k-points, bands at 99 k-points): 8 s on 4 vCPUs (Intel Xeon).", "r²SCAN single point with band energies, 4 runs (8 atoms, 60 k-points): from 7 s (bands at 296 k-points) to 40 s (bands at 320 k-points) on 16 vCPUs (Intel Xeon), summing to 68 s.", "BoltzTraP2, band interpolation and Boltzmann transport (8 atoms, 5 bands, 612 irreducible k-points): 8 s on 4 vCPUs (AMD EPYC).", "Together these used 19 vCPU-minutes."]}}